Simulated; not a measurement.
{"series": "addition to dangling bonds, as the crystal changes (reaction: SiH₂(g) → SiH₂*; face: (110); cover of the other sites: H; site: two bonded surface atoms)", "what_changes": "the crystal", "about": "These values are gathered from the members' own records, and the series may have further members that aren't given here. A pair of members is compared in the methods that have both. The methods disagree on it if two put it in opposite orders, each by more than any stated margin, and it's otherwise too close to tell if one is within that margin. Signs are counted likewise. A percentage is null where the mean size is within the margin. Agreement between methods doesn't show that they're right.", "quantities": [{"quantity": "the largest rise on the whole way from the reactants to the products, any desorption included, in eV", "methods_and_checks": [{"for": ["Ge, at two bonded surface atoms (bare Ge and bare Ge)", "Si, at two bonded surface atoms (bare Si and bare Si)"], "about": "Plane-wave PAW DFT on slabs in the DFT code, with no zero-point terms. A learned potential proposed the structures, r²SCAN+rVV10 converged them, and any other method is a single point on those. This sort of step missed our check against measurements. Against the measured activation energy of acetylene's sticking on Si(001), with zero-point terms added and the lowest of our mechanisms, r²SCAN+rVV10 was 0.50 eV too low (311% of its size). On the same structures the error was 0.48 eV (302%) in HSE06-D3(BJ), 0.41 eV (255%) in rev-vdW-DF2, 0.01 eV (6%) in RPBE. An apparent activation energy of sticking is only a rough measure of the saddle's energy from the gas. RPBE has no dispersion term, so can put a state that dispersion binds, as it does a large adsorbed molecule, far too high. The methods' agreement is therefore also counted without it. A value “on a cluster” is a hybrid's on the slab, corrected to the named method on a cluster that is cut from it, and so isn't independent of that hybrid's."}, {"for": ["diamond, at two bonded surface atoms (bare C and bare C)"], "about": "Plane-wave PAW DFT on slabs in the DFT code, with no zero-point terms. A learned potential proposed the structures, r²SCAN+rVV10 converged them, and any other method is a single point on those. This sort of step missed our check against measurements. Against the measured activation energy of acetylene's sticking on Si(001), with zero-point terms added and the lowest of our mechanisms, r²SCAN+rVV10 was 0.50 eV too low (311% of its size). On the same structures the error was 0.48 eV (302%) in HSE06-D3(BJ), 0.41 eV (255%) in rev-vdW-DF2, 0.01 eV (6%) in RPBE. An apparent activation energy of sticking is only a rough measure of the saddle's energy from the gas. RPBE has no dispersion term, so can put a state that dispersion binds, as it does a large adsorbed molecule, far too high. The methods' agreement is therefore also counted without it."}], "members": [{"member": "Ge, at two bonded surface atoms (bare Ge and bare Ge)", "note": "No saddle was found. Its own record lists a doubt.", "r²SCAN+rVV10": 0.0}, {"member": "Si, at two bonded surface atoms (bare Si and bare Si)", "note": "No saddle was found. Its own record lists a doubt.", "r²SCAN+rVV10": 0.0}, {"member": "diamond, at two bonded surface atoms (bare C and bare C)", "note": "A path with no barrier was found. The rise from the adsorbed complex is unknown."}]}, {"quantity": "the reaction energy, in eV", "methods_and_checks": [{"for": ["Ge, at two bonded surface atoms (bare Ge and bare Ge)", "Si, at two bonded surface atoms (bare Si and bare Si)"], "about": "Plane-wave PAW DFT on slabs in the DFT code, with no zero-point terms. A learned potential proposed the structures, r²SCAN+rVV10 converged them, and any other method is a single point on those. This sort of step missed our check against measurements. Against the measured activation energy of acetylene's sticking on Si(001), with zero-point terms added and the lowest of our mechanisms, r²SCAN+rVV10 was 0.50 eV too low (311% of its size). On the same structures the error was 0.48 eV (302%) in HSE06-D3(BJ), 0.41 eV (255%) in rev-vdW-DF2, 0.01 eV (6%) in RPBE. An apparent activation energy of sticking is only a rough measure of the saddle's energy from the gas. RPBE has no dispersion term, so can put a state that dispersion binds, as it does a large adsorbed molecule, far too high. The methods' agreement is therefore also counted without it. A value “on a cluster” is a hybrid's on the slab, corrected to the named method on a cluster that is cut from it, and so isn't independent of that hybrid's."}, {"for": ["diamond, at two bonded surface atoms (bare C and bare C)"], "about": "Plane-wave PAW DFT on slabs in the DFT code, with no zero-point terms. A learned potential proposed the structures, r²SCAN+rVV10 converged them, and any other method is a single point on those. This sort of step missed our check against measurements. Against the measured activation energy of acetylene's sticking on Si(001), with zero-point terms added and the lowest of our mechanisms, r²SCAN+rVV10 was 0.50 eV too low (311% of its size). On the same structures the error was 0.48 eV (302%) in HSE06-D3(BJ), 0.41 eV (255%) in rev-vdW-DF2, 0.01 eV (6%) in RPBE. An apparent activation energy of sticking is only a rough measure of the saddle's energy from the gas. RPBE has no dispersion term, so can put a state that dispersion binds, as it does a large adsorbed molecule, far too high. The methods' agreement is therefore also counted without it."}], "members": [{"member": "Ge, at two bonded surface atoms (bare Ge and bare Ge)", "note": "Its own record lists a doubt.", "r²SCAN+rVV10": -2.88, "CCSD(T) on a cluster": -2.68, "HSE06-D3(BJ)": -2.85, "rev-vdW-DF2": -2.28, "RPBE": -1.93, "ωB97M-V on a cluster": -2.54}, {"member": "Si, at two bonded surface atoms (bare Si and bare Si)", "note": "Its own record lists a doubt.", "r²SCAN+rVV10": -3.54, "CCSD(T) on a cluster": -3.22, "HSE06-D3(BJ)": -3.48, "rev-vdW-DF2": -3.1, "RPBE": -2.77, "ωB97M-V on a cluster": -3.14}, {"member": "diamond, at two bonded surface atoms (bare C and bare C)", "note": "Its own record lists a doubt.", "r²SCAN+rVV10": -3.27, "HSE06-D3(BJ)": -3.46, "rev-vdW-DF2": -3.02, "RPBE": -2.4, "ωB97M-V": -3.36}], "agreement": {"margin": 0.03, "all methods but CCSD(T) on a cluster and RPBE and ωB97M-V on a cluster": {"on_each_member's_sign": {"agree": 3, "disagree": 0}, "on_each_pair's_order": {"agree": 2, "disagree": 0, "too_close_to_tell": 1}}, "all methods": {"on_each_member's_sign": {"agree": 3, "disagree": 0}, "on_each_pair's_order": {"agree": 2, "disagree": 0, "too_close_to_tell": 1}}, "HSE06-D3(BJ) against r²SCAN+rVV10": {"on_each_member's_sign": {"agree": 3, "disagree": 0}, "on_each_pair's_order": {"agree": 2, "disagree": 0, "too_close_to_tell": 1}, "mean_difference": -0.0333, "mean_absolute_difference_as_percent_of_the_mean_size": 2.9, "mean_absolute_difference_in_changes_between_members_as_percent_of_their_mean_size": 37.9}, "rev-vdW-DF2 against r²SCAN+rVV10": {"on_each_member's_sign": {"agree": 3, "disagree": 0}, "on_each_pair's_order": {"agree": 3, "disagree": 0}, "mean_difference": 0.43, "mean_absolute_difference_as_percent_of_the_mean_size": 13.3, "mean_absolute_difference_in_changes_between_members_as_percent_of_their_mean_size": 53.0}, "RPBE against r²SCAN+rVV10": {"on_each_member's_sign": {"agree": 3, "disagree": 0}, "on_each_pair's_order": {"agree": 3, "disagree": 0}, "mean_difference": 0.863, "mean_absolute_difference_as_percent_of_the_mean_size": 26.7, "mean_absolute_difference_in_changes_between_members_as_percent_of_their_mean_size": 27.3}, "CCSD(T) on a cluster against r²SCAN+rVV10": {"on_each_member's_sign": {"agree": 2, "disagree": 0}, "on_each_pair's_order": {"agree": 1, "disagree": 0}, "mean_difference": 0.26, "mean_absolute_difference_as_percent_of_the_mean_size": 8.1, "mean_absolute_difference_in_changes_between_members_as_percent_of_their_mean_size": 18.2}, "ωB97M-V on a cluster against r²SCAN+rVV10": {"on_each_member's_sign": {"agree": 2, "disagree": 0}, "on_each_pair's_order": {"agree": 1, "disagree": 0}, "mean_difference": 0.37, "mean_absolute_difference_as_percent_of_the_mean_size": 11.5, "mean_absolute_difference_in_changes_between_members_as_percent_of_their_mean_size": 9.1}}}]}